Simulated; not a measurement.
{"step": "a step that breaks Ga2–H262, Ga11–H262 and O195–H261 and forms Ga2–H261, Ga11–H261 and O91–H262, which the search gave in place of Ga–O + H₂ → Ga–H + H–O", "site": "one of the stack's own Ga–O bonds", "place": "1.4 Å into the amorphous InGaZnO₄ from interface 1, amorphous InGaZnO₄ under amorphous HfO₂", "stack": "amorphous HfO₂ on amorphous InGaZnO₄", "model": "The clean cell has 260 atoms and is 11.0 × 11.0 Å in the plane. It repeats 14 Å of amorphous InGaZnO₄ and 12 Å of amorphous HfO₂, with no vacuum. The periodic stack has 14 Å of amorphous InGaZnO₄ and 12 Å of amorphous HfO₂, with two abrupt interfaces and no hydrogen. Both glasses were melted and quenched together, with walls to keep their cations from mixing, on the learned potential NEP89, and then annealed on the learned potential PET-MAD, while a restraint kept the layers from polarising along the normal. This one was chosen from 8 that r²SCAN relaxed, by their energies, gaps, built-in fields and odd coordinations. r²SCAN aged it by keeping whichever of 280 local disturbances lowered it, and relaxed its atoms and its period at a fixed area. It is one model of many possible local structures.", "method": "Plane-wave PAW DFT in our DFT code, with waves that fade out about a cutoff of 510 eV and end at 561, the one k-point (¼, ¼, ¼) and 0.01 eV of Gaussian smearing. A model of springs sketched routes for this step, with its possible partners and the sides from which they meet. PET-MAD and another learned potential followed those, and proposed 3 routes. The meta-GGA r²SCAN took a single point at each one's top, and relaxed the ends of each, with all atoms free in a fixed lattice. It ran a climbing-image nudged elastic band of five inner images on 1 of them. The screened hybrid HSE06 then relaxed that route's ends and band again. The values in the double range-separated hybrid HISS are single points on HSE06's structures. The values in r²SCAN+rVV10 and the GGA RPBE are single points on r²SCAN's structures. The periodic images of each stage's fitted dipole are removed by this study's own model of layered dielectrics. Every functional's start, top and end were solved with a search for lower electronic states. This is one step at one site of one model, and another mechanism can be lower. The energies have no vibrations, tunnelling or temperature.", "known_errors": "Against 10 measured activation energies of H₂'s reaction with dangling bonds and of the H's loss, with zero-point terms, HSE06 was 0.35 eV off on average (16% of their size). That missed our marks, but beat predicting no change between like cases. The others' mean misses were: HISS 0.36 eV (17%), r²SCAN 0.39 eV (18%). At the Si and Ge of a channel, its barriers counted from H₂ in the gas were on average 0.33 eV too low (21%), and its energies to free an H atom 0.48 eV too high (18%). Some of the measured barriers count from H₂ dissolved in the oxide, which could move that first error by 0.1 eV (6%) either way. Those are all in Si, SiGe, SiC or SiO₂, and no other material's, passivant's or step's energy was checked. In 162 cases drawn at random, a wider search from another seed found a top over 0.1 eV lower in r²SCAN for 11, by up to 1.05 eV (65% of its barrier). In 124 cases, VASP's r²SCAN barrier on the same structures differed by 0.01 eV on average (0.9%).", "notes": ["The path was begun for the named step, so a more direct one between these ends can be much lower.", "In HSE06 and r²SCAN the step between the relaxed ends differs from its name, as O195–H261 also breaks and H261–H262 is parted at both ends."], "conventions": "The reaction energy is the end's less the start's. Each is this route's own local minimum, with the reactants or the products side by side, and their lowest form can lie well under it. Atoms keep their numbers in the clean stack, but for added ones and the site's own H, which follow those, and z runs across the layers. Each near atom is given in one periodic image, so a bond may cross the cell's edge. An IAO charge is an atom's charge in our DFT code's intrinsic atomic orbitals.", "bonds_in_HSE06": {"broken": ["Ga2–H262", "Ga11–H262", "O195–H261"], "formed": ["Ga2–H261", "Ga11–H261", "O91–H262"]}, "barrier_eV": {"HSE06": 0.91, "HISS": 0.92, "r²SCAN": 0.86, "r²SCAN+rVV10": 0.85, "RPBE": 0.83}, "reverse_barrier_eV": {"HSE06": 1.32, "HISS": 1.34, "r²SCAN": 1.26, "r²SCAN+rVV10": 1.26, "RPBE": 1.27}, "reaction_energy_eV": {"HSE06": -0.41, "HISS": -0.41, "r²SCAN": -0.41, "r²SCAN+rVV10": -0.41, "RPBE": -0.44}, "eV over the neutral site alone and H₂ in the gas": {"start": {"HSE06": 1.0, "HISS": 0.82, "r²SCAN": 1.03, "r²SCAN+rVV10": 0.92, "RPBE": 1.65}, "top": {"HSE06": 1.9, "HISS": 1.75, "r²SCAN": 1.88, "r²SCAN+rVV10": 1.77, "RPBE": 2.49}, "end": {"HSE06": 0.59, "HISS": 0.41, "r²SCAN": 0.62, "r²SCAN+rVV10": 0.51, "RPBE": 1.22}}, "agreement_of_the_functionals": {"spread_of_the_barrier": "0.09 eV, or 10% of HSE06's barrier", "all_give_the_reaction_energy_one_sign": true}, "paths": {"HSE06": {"distance_along_it_angstrom": [0.0, 0.35, 1.01, 1.57, 2.3, 3.07, 3.85], "uncorrected_energy_eV": [0.0, 0.04, 0.77, 0.9, 0.3, -0.26, -0.41], "lengths_angstrom": {"Ga2–H261": [2.34, 2.29, 2.06, 1.94, 1.68, 1.6, 1.58], "Ga2–H262": [1.61, 1.62, 1.81, 1.93, 2.01, 2.46, 2.96], "Ga11–H261": [2.42, 2.41, 2.27, 2.13, 2.03, 1.81, 1.74], "Ga11–H262": [1.85, 1.91, 2.08, 2.29, 2.65, 2.66, 2.87], "O91–H262": [2.45, 2.44, 2.27, 1.85, 1.07, 0.97, 0.97], "O195–H261": [0.98, 0.99, 1.51, 1.95, 2.27, 2.31, 2.25], "H261–H262": [1.34, 1.3, 0.83, 0.78, 1.15, 1.64, 2.18]}}, "r²SCAN": {"distance_along_it_angstrom": [0.0, 0.72, 1.48, 2.05, 2.61, 3.21, 3.76], "uncorrected_energy_eV": [0.0, 0.54, 0.85, 0.6, -0.11, -0.31, -0.41], "lengths_angstrom": {"Ga2–O91": [2.45, 2.57, 2.64, 2.6, 2.68, 2.6, 2.56], "Ga2–H261": [2.32, 2.12, 1.94, 1.76, 1.62, 1.59, 1.57], "Ga2–H262": [1.61, 1.73, 1.93, 1.97, 2.21, 2.62, 2.94], "Ga11–H261": [2.4, 2.3, 2.11, 2.01, 1.87, 1.77, 1.72], "Ga11–H262": [1.82, 2.03, 2.28, 2.53, 2.65, 2.68, 2.87], "O91–H262": [2.43, 2.31, 1.85, 1.27, 0.98, 0.97, 0.97], "O195–H261": [0.99, 1.27, 1.96, 2.24, 2.33, 2.3, 2.25], "H261–H262": [1.32, 0.96, 0.78, 0.97, 1.44, 1.82, 2.19]}}}, "hydrogen's_vibrations_in_r²SCAN": {"moving_atoms_with_all_others_held": ["H261", "H262"], "harmonic_modes_per_cm": {"start": [723, 830, 977, 1158, 1831, 3127], "top": ["491i", 660, 726, 832, 1263, 3768], "end": [628, 776, 962, 1000, 2055, 3499], "H₂ in the gas": [4437]}, "zero_point_energy_to_add_eV": {"barrier": {"H": -0.087, "D": -0.061}, "top_over_H₂_in_the_gas": {"H": 0.17, "D": 0.12}, "reverse_barrier": {"H": -0.104, "D": -0.073}, "reaction_energy": {"H": 0.017, "D": 0.012}}}, "rates": {"about": "Estimates as (kT/h) exp(−barrier/kT), with any zero-point term above, and with no entropy or tunnelling. They are for atoms that already lie as at that end, so the supply of a reactant isn't in them. A barrier under 0.15 eV has none, nor has a path with no top between its ends, or an end that is held or that lies over a dip. The isotope ratio is from the harmonic partition functions of the modes above. An error of 0.1 eV is a factor of 18 at 125 °C, and of 6 at 400 °C.", "forward at 125 °C": {"log10_per_second": {"HSE06": 2.5, "HISS": 2.4, "r²SCAN": 3.1, "r²SCAN+rVV10": 3.3, "RPBE": 3.5}, "spread_in_decades": 1.1, "rate_over_that_with_D_for_every_moving_H": 2.0}, "forward at 400 °C": {"log10_per_second": {"HSE06": 7.0, "HISS": 6.9, "r²SCAN": 7.4, "r²SCAN+rVV10": 7.4, "RPBE": 7.6}, "spread_in_decades": 0.7, "rate_over_that_with_D_for_every_moving_H": 1.6}, "reverse at 125 °C": {"log10_per_second": {"HSE06": -2.5, "HISS": -2.7, "r²SCAN": -1.7, "r²SCAN+rVV10": -1.7, "RPBE": -1.8}, "spread_in_decades": 1.0, "rate_over_that_with_D_for_every_moving_H": 2.4}, "reverse at 400 °C": {"log10_per_second": {"HSE06": 4.0, "HISS": 3.9, "r²SCAN": 4.5, "r²SCAN+rVV10": 4.5, "RPBE": 4.4}, "spread_in_decades": 0.6, "rate_over_that_with_D_for_every_moving_H": 1.8}}, "electrons_in_HSE06": {"gap of amorphous InGaZnO₄, eV": 2.62, "start": {"iao_charges": {"H261": 0.35, "H262": -0.23, "Ga2": 0.96, "O91": -0.79}}, "top": {"iao_charges": {"H261": 0.03, "H262": 0.12, "Ga2": 1.07, "O91": -0.81}}, "end": {"iao_charges": {"H261": -0.2, "H262": 0.39, "Ga2": 0.96, "O91": -0.77}}}, "ends_in_HSE06": {"start": [{"atom": "H261", "bonds_angstrom": {"O195": 0.978}}, {"atom": "H262", "bonds_angstrom": {"Ga2": 1.613, "Ga11": 1.85}, "bond_angles_degrees": [153.4]}, {"atom": "Ga2", "bonds_angstrom": {"H262": 1.613, "O90": 1.789, "O212": 1.856, "O249": 1.857}, "bond_angles_degrees": [95.0, 108.7, 110.8, 111.1, 112.2, 117.0]}, {"atom": "O91", "bonds_angstrom": {"Hf147": 1.974, "Hf144": 2.061}, "bond_angles_degrees": [141.5]}], "end": [{"atom": "H261", "bonds_angstrom": {"Ga2": 1.577, "Ga11": 1.74}, "bond_angles_degrees": [147.4]}, {"atom": "H262", "bonds_angstrom": {"O91": 0.97}}, {"atom": "Ga2", "bonds_angstrom": {"H261": 1.577, "O90": 1.798, "O249": 1.849, "O212": 1.871}, "bond_angles_degrees": [96.7, 108.9, 110.3, 110.4, 112.3, 117.6]}, {"atom": "O91", "bonds_angstrom": {"H262": 0.97, "Hf147": 2.128, "Hf144": 2.257}, "bond_angles_degrees": [94.8, 101.4, 139.3]}]}, "near_atoms_in_HSE06_angstrom": {"start": {"H262": [0.31, 0.4, -0.39], "H261": [-0.08, 1.56, 0.15], "O91": [-1.41, -0.63, 1.02], "Ga2": [-0.9, -0.01, -1.38], "Ga11": [2.09, 0.5, 0.09], "O195": [-0.46, 2.21, 0.77], "O78": [2.1, -1.21, -0.56], "O90": [-0.87, -1.74, -1.8], "O212": [-2.51, 0.68, -0.77], "O130": [1.74, 0.92, 1.92], "Hf144": [-2.3, 1.16, 1.5], "O249": [-0.26, 0.97, -2.82], "O191": [2.09, 2.03, -0.95], "Hf147": [-1.09, -2.44, 1.75], "O128": [-0.83, 1.19, 3.1], "Ga5": [0.73, 2.49, -2.3], "Hf143": [0.6, 2.61, 2.61], "O89": [0.37, -1.97, 3.13], "O218": [-1.07, 3.34, -1.59], "In23": [-3.73, -1.25, -0.17], "Ga15": [-1.46, 3.84, 0.24], "O259": [-2.75, -2.95, 0.43], "O113": [-4.13, 0.09, 1.37], "O242": [-2.39, -1.83, 3.28], "Ga12": [-3.86, 1.12, -1.96]}, "top, those over 0.1 Å from the start": {"H262": [0.0, 0.0, 0.0], "H261": [0.14, 0.71, -0.29], "Ga2": [-1.11, 0.0, -1.58], "Ga11": [2.22, 0.56, 0.14], "O78": [2.05, -1.1, -0.58], "O128": [-0.78, 1.1, 3.14]}, "end, those over 0.1 Å from the start": {"H262": [-0.28, -0.28, 1.57], "H261": [0.34, 0.52, -0.35], "O91": [-1.08, -0.63, 1.16], "Ga2": [-0.79, 0.04, -1.33], "O195": [-0.56, 2.21, 0.83], "O212": [-2.47, 0.57, -0.7], "O130": [1.68, 0.83, 1.92], "O191": [2.17, 2.07, -0.9], "Hf147": [-1.05, -2.65, 1.82], "O128": [-0.82, 1.1, 3.14], "Hf143": [0.53, 2.55, 2.55], "O259": [-2.65, -2.87, 0.46]}}, "other_routes_in_r²SCAN": ["Its start relaxed to quite another structure.", "Its start relaxed to quite another structure."], "run_times": ["r²SCAN relaxation in our DFT code (260 atoms): 120 s on 16 vCPUs (AMD EPYC).", "r²SCAN single point with a search for lower states in our DFT code, 4 runs (260 to 262 atoms): 162 to 329 s each on 32 vCPUs (AMD EPYC, Intel Xeon).", "sketches of the reaction's routes from a model of springs: 6 s on 2 vCPUs (AMD EPYC).", "searches for saddles and their ends with a learned potential, and not DFT (262 atoms): 44 s on one shared H100.", "r²SCAN single point in our DFT code, 3 runs (262 atoms): 71 to 84 s each on 16 vCPUs (AMD EPYC).", "r²SCAN relaxation of a reaction's end in our DFT code, 6 runs (262 atoms): 232 to 761 s each on 16 vCPUs (AMD EPYC, Intel Xeon).", "search of the reaction's routes with the learned potential PET-MAD (262 atoms): 1,188 s on 16 vCPUs (AMD EPYC).", "r²SCAN elastic band in our DFT code (262 atoms): 938 s on 32 vCPUs (AMD EPYC).", "HSE06 relaxation in our DFT code (260 atoms): 395 s on 32 vCPUs (AMD EPYC).", "HSE06 single point with a search for lower states in our DFT code (260 atoms): 70 s on one H100.", "HSE06 relaxation of a reaction's end in our DFT code, 2 runs (262 atoms): 21 to 23 s each on one H200.", "HSE06 elastic band in our DFT code (262 atoms): 147 s on one H200.", "HSE06 single point with a search for lower states in our DFT code, 3 runs (262 atoms): 58 to 60 s each on one H200.", "HISS single point with a search for lower states in our DFT code, 4 runs (260 to 262 atoms): 76 to 98 s each on one H200.", "RPBE single point with a search for lower states in our DFT code, 4 runs (260 to 262 atoms): 96 to 346 s each on 32 vCPUs (AMD EPYC, Intel Xeon).", "r²SCAN+rVV10 single point with a search for lower states in our DFT code, 4 runs (260 to 262 atoms): 98 to 167 s each on 32 vCPUs (AMD EPYC, Intel Xeon).", "r²SCAN displacements of hydrogen in our DFT code, 3 runs (262 atoms): 442 to 663 s each on 16 vCPUs (AMD EPYC, Intel Xeon)."]}